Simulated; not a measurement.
{"formula": "InP", "space_group": "F-43m", "property": "a dopant's or impurity's charge states, levels and formation energy", "of": {"defect": "interstitial Ni"}, "series": ["Guests between the atoms in InP (F-43m)", "Ni between the atoms in different crystals"], "results": {"r²SCAN+rVV10": {"method": {"name": "r²SCAN+rVV10 supercell at one k-point, searched from several starting structures in PBEsol, corrected for its size, and set against HSE06's band edges, with the energies of the states that are stable or nearly so from a larger supercell of 128 atoms at four k-points", "program": "VASP 6.6.1 for the supercells and the alignment of the band edges, and our DFT code for the host's permittivities, gap in HSE06 and competing phases, with our own scripts for the search, the relaxations and the size correction", "known_error": "As it's run here, against 10 measured levels of interstitials (all in Si or Ge), this method was 0.08 eV off on average, or 7% of the gap (18% at worst), where guessing mid-gap is 27% off. Any that it didn't find in the gap (2) count as at its edge. That passed our mark. The tests of the method as it's run here weren't blind: the calculation, and our rules for which values count, were refined after results on those cases had been seen, though nothing was fitted to them. Formation energies were checked only for 8 interstitial 3d metals in Si, and were 0.43 eV (16%) from measured ones on average, and mostly too low.", "formation_energies": "They are VASP's, all raised by 0.01 eV, which is our DFT code's difference from it on single points at a charge of 0, each with its own elements. That is because VASP's PAW files here are lighter."}, "values": {"host_band_gap_in_HSE06_eV": 1.42, "stable_charges": [1, 0], "transition_levels": [{"charges": "+1/0", "above_valence_band_eV": 0.66, "below_conduction_band_eV": 0.75}], "formation_energy_with_fermi_level_at_valence_band_top_eV": {"+2": 1.3, "+1": 1.23, "0": 1.89}, "formation_energy_with_fermi_level_in_mid_gap_eV": 1.89, "growth_for_these_energies": {"favours_the_defect": "most", "chemical_potentials_from_elements_at_0_K_eV": {"Ni": -0.51}, "in_equilibrium_with": ["solid Ni₂InP from OQMD"]}, "unpaired_electrons": {"+1": 1, "0": 0}, "capture_of_a_carrier": {"check_of_the_relaxation_energy": {"method": "r²SCAN+rVV10 in VASP, on its own structures, corrected for each cell's size", "in_the_first_supercell_at_one_k_point_eV": 0.16, "in_128_atoms_with_four_k_points_eV": 0.14}, "charge_before": 1, "captures": "electron", "zero_phonon_line_eV": 0.75, "relaxation_energy_eV": 0.16, "mean_phonon_energy_meV": 24, "huang_rhys_factor": 6.7, "classical_barrier_to_nonradiative_capture_eV": 0.56, "emission_peak_if_radiative_eV": 0.6, "emission_width_at_300_K_eV": 0.22}}, "bader_charges": {"method": "Bader's partition of r²SCAN+rVV10's density in our DFT code, on VASP's structures and spins, in units of e. They are usually much smaller than formal charges.", "by_the_cell's_charge": {"+1": {"guest": 0.2, "nearest_neighbours": [{"element": "In", "count": 3, "mean_charge": 0.96, "in_the_perfect_crystal": 0.97}, {"element": "P", "count": 3, "mean_charge": -0.96, "in_the_perfect_crystal": -0.97}]}, "0": {"guest": 0.02, "nearest_neighbours": [{"element": "In", "count": 3, "mean_charge": 0.95, "in_the_perfect_crystal": 0.97}, {"element": "P", "count": 3, "mean_charge": -0.98, "in_the_perfect_crystal": -0.97}]}}}, "second_code": {"method": "Our DFT code repeated the stable states in r²SCAN+rVV10 as single points on VASP's structures and spins, with its own PAW files and its own energies of the elements. It then searched each for a lower electronic state, with the spin free and the atoms held. The structures, the band edges, any change in a larger supercell and any hydrogen-like estimate are taken from the first calculation, so those aren't checked.", "levels_above_valence_band": {"(+1/0)": {"VASP_eV": 0.66, "dft_eV": 0.68, "difference_as_percent_of_the_gap": 1.6}}, "formation_energy_from_the_elements_in_mid_gap": {"VASP_eV": 1.37, "dft_eV": 1.39, "difference_as_percent": 1.0}, "search_by_charge": {"+1": "It found no state more than 0.05 eV lower.", "0": "It found no state more than 0.05 eV lower."}}, "g0w0": {"method": "Our DFT code ran G₀W₀ from r²SCAN, without spin–orbit coupling, on the host's own cell, with a k-mesh of 4×4×4, and on the defect's closed shells, with the supercell's 54 sites and one k-point. A closed shell's quasiparticle gives the level with the atoms held, and our own code corrects that for the cell's size, taking its charge as a point. VASP's energy of the relaxation that follows is added where an electron leaves, and subtracted where one arrives. A level that takes several electrons at once is the mean of its steps. These levels weren't converged in the cell's size or checked against measurements, and a d or f level can depend strongly on the functional from which G₀W₀ starts.", "host's_gap_eV": 1.41, "levels": {"(+1/0)": {"r²SCAN+rVV10's_level_as_percent_of_HSE06's_gap": 47, "G₀W₀'s_level_above_its_valence_band_eV": 0.81, "as_percent_of_its_gap": 58, "steps": [{"from_charge": 0, "to_charge": 1, "G₀W₀'s_level_with_the_atoms_held_eV": 0.65, "r²SCAN+rVV10's_relaxation_energy_eV": 0.18, "change_in_a_larger_supercell_eV": -0.01}]}}}}, "HSE06": {"method": {"name": "HSE06 supercell at one k-point, with the atoms relaxed from where r²SCAN+rVV10 left them after a search in PBEsol, and also from where the other hybrid did, and corrected for its size, with r²SCAN+rVV10's changes of energy in a larger supercell of 128 atoms at four k-points", "program": "Our DFT code, after the semilocal runs in VASP 6.6.1, with our own scripts for the search, the relaxations and the size correction", "known_error": "As it's run here, against 9 measured levels of interstitials (all in Si or Ge), this method was 0.13 eV off on average, or 12% of the gap (28% at worst), where guessing mid-gap is 26% off. Any that it didn't find in the gap (2) count as at its edge. That missed our pass mark, since it lacked over a fifth of the levels. It gave no value for 1 more. The tests of the method as it's run here weren't blind: the calculation, and our rules for which values count, were refined after results on those cases had been seen, though nothing was fitted to them."}, "values": {"host_band_gap_eV": 1.41, "stable_charges": [1, 0], "transition_levels": [{"charges": "+1/0", "above_valence_band_eV": 1.05, "below_conduction_band_eV": 0.37}], "capture_of_a_carrier": {"check_of_the_relaxation_energy": {"method": "r²SCAN+rVV10 in VASP, on its own structures, corrected for each cell's size", "in_the_first_supercell_at_one_k_point_eV": 0.18, "in_128_atoms_with_four_k_points_eV": 0.14}, "charge_before": 0, "captures": "hole", "zero_phonon_line_eV": 1.05, "relaxation_energy_eV": 0.23, "mean_phonon_energy_meV": 22, "huang_rhys_factor": 10.4, "classical_barrier_to_nonradiative_capture_eV": 0.72, "emission_peak_if_radiative_eV": 0.82, "emission_width_at_300_K_eV": 0.27}}}, "DD-RSH-CAM": {"method": {"name": "DD-RSH-CAM supercell at one k-point, with the atoms relaxed from where r²SCAN+rVV10 left them after a search in PBEsol, and also from where the other hybrid did, and corrected for its size, with r²SCAN+rVV10's changes of energy in a larger supercell of 128 atoms at four k-points", "program": "Our DFT code, after the semilocal runs in VASP 6.6.1, with our own scripts for the search, the relaxations and the size correction", "known_error": "As it's run here, against 9 measured levels of interstitials (all in Si or Ge), this method was 0.23 eV off on average, or 20% of the gap (54% at worst), and mostly too high, where guessing mid-gap is 26% off. Any that it didn't find in the gap (2) count as at its edge. That missed our pass mark, since it lacked over a fifth of the levels. It gave no value for 1 more. The tests of the method as it's run here weren't blind: the calculation, and our rules for which values count, were refined after results on those cases had been seen, though nothing was fitted to them."}, "values": {"host_band_gap_eV": 1.45, "stable_charges": [2, 1, 0], "further_charges_may_be_stable": true, "transition_levels": [{"charges": "+2/+1", "above_valence_band_eV": 0.7, "below_conduction_band_eV": 0.75}, {"charges": "+1/0", "above_valence_band_eV": null, "below_conduction_band_eV": null}], "capture_of_a_carrier": {"charge_before": 2, "captures": "electron", "zero_phonon_line_eV": 0.75, "relaxation_energy_eV": 0.19, "mean_phonon_energy_meV": 26, "huang_rhys_factor": 7.3, "classical_barrier_to_nonradiative_capture_eV": 0.43, "emission_peak_if_radiative_eV": 0.57, "emission_width_at_300_K_eV": 0.24}}}}, "formation_energy_from_the_elements_in_mid_gap": {"about": "The guest comes from its element at 0 K, and any atom that it replaces returns to its own, so no compound limits their chemical potentials. The Fermi level is in the middle of HSE06's gap, and each method has its own lowest charge there. The elements have r²SCAN's structures and magnetic orders in each method, but for weak moments and moves worth under 0.05 eV, and any change that r²SCAN found in a larger supercell is added in each. Unless it's noted otherwise, the r²SCAN and rev-vdW-DF2 values are VASP's, shifted by our DFT code's difference from it on single points in r²SCAN. The HSE06 value comes from the same code and supercells as its levels, with no dispersion forces. The rev-vdW-DF2 value comes from single points in VASP on r²SCAN's structures and spins, at each charge within 0.5 eV of the lowest in r²SCAN. HSE06's and rev-vdW-DF2's formation energies haven't been checked against measurements. The charge in mid-gap is 0 in r²SCAN+rVV10, +1 in HSE06, 0 in rev-vdW-DF2. HSE06's value rests on elemental Ni, and a hybrid is poorly suited to a magnetic metal.", "r²SCAN+rVV10": {"program": "VASP, shifted towards our DFT code", "charge": 0, "energy_eV": 1.39}, "HSE06": {"program": "our DFT code", "charge": 1, "energy_eV": 0.85, "by_charge_with_fermi_level_at_valence_band_top_eV": {"+1": 0.14, "0": 1.19}}, "rev-vdW-DF2": {"program": "VASP, shifted towards our DFT code", "charge": 0, "energy_eV": 1.26}, "agreement": {"on_the_sign": "they agree", "spread_eV": 0.54, "spread_as_percent_of_the_mean_size": 46}}, "explaining_quantities": {"about": "These are for the first supercell, and the charges that came out stable, except those whose energy is only an estimate. Each functional relaxes from the last one's structure, and stops once it's predicted to gain under 8 meV more (16 in r²SCAN, after its first step), so distances may be a few hundredths of an Å off its own minimum, or still the last one's. One k-point can split bonds that should be equal, by as much as 6% for a soft centre in a narrow gap, and so a splitting of that size doesn't show a real distortion. A guest's move off its site may be false too. Orbitals are Kohn–Sham ones at the supercell's one k-point, which misses the band edges, and count from that functional's own valence-band top with no correction for the cell's charge, so they aren't transition levels. The nearest atoms needn't all be bonded.", "host_band_edges_on_r²SCAN+rVV10's_structure_with_the_mean_potentials_aligned": {"r²SCAN+rVV10": {"valence_band_top_eV": 0.0, "conduction_band_bottom_eV": 1.06}, "HSE06": {"valence_band_top_eV": -0.24, "conduction_band_bottom_eV": 1.18}}, "host_static_permittivity_in_r²SCAN_principal_values": [12.5, 12.5, 12.5], "r²SCAN+rVV10": {"moments_and_shares": "within VASP's atomic spheres", "by_charge": {"+1": {"nearest_atoms_Å": {"P": [2.28, 2.33, 2.33], "In": [2.69, 2.71, 2.71]}, "largest_move_of_a_host_atom_Å": 0.17, "the_cell's_moment_μB": 1, "moment_on_the_guest_μB": 0.59, "highest_filled_orbital": {"eV": -0.02, "percent_on_the_guest": 12}, "lowest_empty_orbital": {"eV": 0.74, "percent_on_the_guest": 65}}, "0": {"no_atom_moved_in_this_functional": true, "nearest_atoms_Å": {"P": [2.3, 2.3, 2.3], "In": [2.65, 2.65, 2.66]}, "largest_move_of_a_host_atom_Å": 0.13, "the_cell's_moment_μB": 0, "highest_filled_orbital": {"eV": 0.45, "percent_on_the_guest": 63}, "lowest_empty_orbital": {"eV": 2.11, "percent_on_the_guest": 7}}}}, "HSE06": {"moments_and_shares": "Hirshfeld's and Voronoi's, in our DFT code", "by_charge": {"+1": {"nearest_atoms_Å": {"P": [2.33, 2.38, 2.39], "In": [2.71, 2.73, 2.74]}, "largest_move_of_a_host_atom_Å": 0.17, "the_cell's_moment_μB": 1, "moment_on_the_guest_μB": 0.82, "highest_filled_orbital": {"eV": -0.13, "percent_on_the_guest": 2}, "lowest_empty_orbital": {"eV": 2.11, "percent_on_the_guest": 50}}, "0": {"nearest_atoms_Å": {"P": [2.31, 2.32, 2.32], "In": [2.64, 2.64, 2.65]}, "largest_move_of_a_host_atom_Å": 0.12, "the_cell's_moment_μB": 0, "highest_filled_orbital": {"eV": 0.32, "percent_on_the_guest": 38}, "lowest_empty_orbital": {"eV": 2.58, "percent_on_the_guest": 2}}}}, "DD-RSH-CAM": {"moments_and_shares": "Hirshfeld's and Voronoi's, in our DFT code", "by_charge": {"+2": {"nearest_atoms_Å": {"P": [2.5, 2.5, 2.5, 2.52], "In": [3.07, 3.07, 3.07, 3.07, 3.09, 3.09]}, "largest_move_of_a_host_atom_Å": 0.14, "the_cell's_moment_μB": 2, "moment_on_the_guest_μB": 1.8, "highest_filled_orbital": {"eV": -0.21, "percent_on_the_guest": 0}, "lowest_empty_orbital": {"eV": 2.05, "percent_on_the_guest": 17}}, "+1": {"nearest_atoms_Å": {"P": [2.5, 2.53, 2.54, 2.54], "In": [3.0, 3.01, 3.01, 3.01, 3.03, 3.05]}, "largest_move_of_a_host_atom_Å": 0.11, "the_cell's_moment_μB": 1, "moment_on_the_guest_μB": 0.99, "highest_filled_orbital": {"eV": -0.16, "percent_on_the_guest": 1}, "lowest_empty_orbital": {"eV": 2.44, "percent_on_the_guest": 13}}}}}, "structure": {"host": {"relaxed_in": "r²SCAN+rVV10", "relaxed_by": "our DFT code", "cell": {"a": 5.886}, "sites": [["In", "4a", 0, 0, 0], ["P", "4c", 0.25, 0.25, 0.25]], "starting_structure": "a measured one from the Crystallography Open Database"}, "defect_in_r²SCAN+rVV10": {"supercell_vectors_Å": [[-8.829, 0.0, 8.829], [0.0, 8.829, 8.829], [-8.829, 8.829, 0.0]], "the_16_nearest_atoms_from_the_guest_by_charge_Å": {"+1": [["P", 0.92, -1.87, 0.92], ["P", 0.96, 0.93, -1.9], ["P", -1.9, 0.94, 0.97], ["In", -0.45, 2.62, -0.44], ["In", -0.48, -0.42, 2.63], ["In", 2.64, -0.42, -0.48], ["P", -1.99, -1.98, -1.99], ["In", -3.43, -0.5, -0.5], ["In", -0.5, -0.5, -3.43], ["In", -0.51, -3.43, -0.51], ["P", 1.04, 3.98, 1.04], ["P", 4.0, 1.03, 1.04], ["P", 1.04, 1.03, 4.0], ["In", 2.49, 2.48, 2.49], ["P", -1.95, 3.95, -1.95], ["In", 2.44, -3.38, 2.44]], "0": [["P", 0.9, -0.91, 1.91], ["P", -1.91, -0.92, -0.9], ["P", 0.92, 1.91, -0.91], ["In", -0.49, 0.49, -2.56], ["In", 2.56, 0.49, 0.49], ["In", -0.5, -2.57, 0.49], ["In", -0.53, 3.42, 0.53], ["In", -3.44, 0.53, 0.54], ["In", -0.53, 0.53, 3.44], ["P", -2.04, 2.03, 2.05], ["In", 2.41, -2.42, -2.42], ["P", 0.99, -1.0, -3.96], ["P", 3.96, -1.0, -0.99], ["P", 0.99, -3.97, -0.98], ["In", 2.38, -2.39, 3.42], ["In", -3.42, -2.39, -2.39]]}}}, "notes": {"on all the methods": ["Charges from +4 to −2 were calculated, in a supercell of 54 atoms whose images lie 12.5 Å apart. There, at one mean-value k-point, away from Γ, VASP relaxed 73 defect structures with PBEsol, and then, with r²SCAN+rVV10, the best at each charge that the defect held. A relaxation stops, often at its first step in the second functional, once it is predicted to gain under 4 meV more in the first or 8 meV in the second (16 after its first step), and that gain is counted. One that runs out of steps may have up to 50 meV left. The size correction (after Kumagai and Oba) uses a static permittivity of 12.5. Of the structures in PBEsol, 36 began from random places, at charges of +2, +1 and 0, and one of these came to no usable end. Where PBEsol left other forms near the best there, the lowest few were relaxed in r²SCAN+rVV10 too. Last, one in PBEsol began from the best structure of a nearby charge. That stage found no clearly lower state that is counted. Since the first supercell's size can decide between close structures, one more of them, at a charge of +1, was relaxed in r²SCAN+rVV10 in a larger one too. No clearly lower state came of that.", "Only its likeliest places and some random ones were calculated, so a lower one may have been missed.", "A guest that takes a host atom's site, and leaves that atom between the others, can count as this defect too, but the search often misses such forms. The values aren't compared with those of the two as separate defects, which may cost less.", "Only the nearest neighbours are listed, so longer bonds may be left out.", "Every value leaves out spin–orbit coupling, which in r²SCAN+rVV10 narrows the host's gap by 0.03 eV (3%).", "The host was relaxed with its symmetry kept. On a coarser k-mesh that both codes took, VASP's gap with the supercell's PAW files differs from our DFT code's in HSE06 by −0.004 eV (−0.2%), and in DD-RSH-CAM by −0.016 eV (−1.1%).", "DD-RSH-CAM's share of exact exchange comes from the electronic permittivity in r²SCAN, and wasn't made self-consistent. Fitted to the screening in the random-phase approximation on r²SCAN's bands, its inverse range is 1.20 Å⁻¹.", "The search can still miss a lower structure. In 91 settled defects of a random sample, twelve further random starting structures at each charge that they held lowered the least energy at some Fermi level by over 0.1 eV in 11, in r²SCAN's first supercell. The median of those falls was 0.4 eV (17% of the gap), and the largest 1.9 eV. Counting unstable charges too, 27 of 424 states fell by over 0.1 eV. This record's values include no such further random structures.", "To scale any error here, 0.1 eV is 7.1% of this crystal's gap in HSE06. The tests and other runs of ours that the methods' notes cite mostly used earlier builds of the programs."], "on r²SCAN+rVV10": ["Aligned by the mean electrostatic potential, HSE06's valence-band top lies 0.24 eV below r²SCAN+rVV10's, and its conduction-band bottom 0.12 eV above r²SCAN+rVV10's, whose gap is 1.06 eV with the supercell's settings. Unless it is said below, a deep level stays put while those edges move, so its depth changes by that edge's shift.", "With r²SCAN+rVV10, VASP also relaxed the states that are stable or nearly so in a larger supercell, of 128 atoms whose images lie 16.6 Å apart, and corrected them likewise. That changed their energies by +0.02 eV at +2, +0.09 eV at +1 and +0.08 eV at 0. In that cell they and the perfect crystal were last relaxed with four k-points in place of one, which by itself changed their energies by up to 0.06 eV. The results include those changes, while the structures and the relaxation that follows a capture are the first cell's. Any other charge takes the change of the nearest one that was repeated. Counting from the valence-band top, the first cell alone gave (+1/0) at 0.67 eV.", "At a charge of +1, with one unpaired electron and 70% of the atoms' spin on one Ni, it has 3 P at 2.28 to 2.33 Å and 3 In at 2.71 Å. At a charge of 0, it has 3 P at 2.30 Å and 3 In at 2.65 Å.", "From its element at 0 K, whatever else that would form, it costs 0.51 eV less.", "At a charge of +1 the defect can capture an electron from the conduction-band bottom, which frees 0.75 eV. The atoms then move, by 1.8 amu^½ Å in mass-weighted distance, and give 0.16 eV to phonons, so the emission peaks at 0.60 eV. Of that relaxation, 0.04 eV is the correction for the cell's size, mostly for the ions' polarisation beyond it. The motion and its forces are only those within the cell. By the forces that set off that motion, the phonons' mean energy is 24 meV, and so the Huang–Rhys factor is 6.7. That makes the band 0.14 eV wide at half its height in the cold, and 0.22 eV at 300 K. The two states' parabolas cross 0.56 eV up, which is the classical barrier to capture without light. Any error in HSE06's gap passes into these energies. The two charges' structures weren't found in matching places and orientations, and copies that are alike in the crystal can differ in energy in this supercell at its one k-point. So the final state was relaxed again from its copy nearest the initial structure, and ended 0.14 eV higher. The forces lead towards that copy, so the relaxation and distance above are to it. Stiff modes rule the phonons' mean energy, so the Huang–Rhys factor is a lower bound. This isn't the light of a transition within Ni's own d or f shells, which wasn't calculated. In our tests of an earlier version of this method in GaN, emission peaks were 0.15 to 0.9 eV too low, or 4 to 26% of its gap.", "Where Ni has a partly filled d or f shell, its levels are less sure, since r²SCAN misplaces such a shell.", "With the Fermi level at the valence-band top, the formation energy is 3.28 eV at a charge of +4, 4.43 eV at −1 and 6.94 eV at −2. By these runs those charges are never stable, and in a larger cell the defect may not keep them.", "At a charge of +3, where it isn't stable, the last carriers may be the band's own, which only so small a cell holds near the defect.", "The chemical potentials rest on energies at 0 K in r²SCAN+rVV10, by our DFT code, of the elements, the host and any competing phases, each relaxed within its symmetry and searched for lower magnetic states in small cells. Those phases were picked from lists of known and predicted crystals by earlier calculations and learned potentials' estimates, so one may have been missed. Unmeasured cells that seem to be only the host with a little of the guest weren't counted.", "The potentials depend on a compound of which our lists have no measured structure. If it isn't really so stable, the defect would usually cost less."], "on HSE06": ["Our DFT code then relaxed the perfect cell and nine of the defect's structures in HSE06, on the same lattice but without dispersion forces. The perfect cell's atoms hardly moved. The valence-band top is the perfect cell's highest level, moved by HSE06's step from its k-point to the true top, and the gap of 1.4 eV is HSE06's by our DFT code.", "At each structure's end our DFT code searched for a lower electronic state, with the net spin free. The atoms were held in that search, so it can miss a state that is lower only once they have moved. For the states that count it found none more than 0.03 eV lower.", "At a charge of +1 the defect was also relaxed from the structure and spin that it has in DD-RSH-CAM, which gave no clearly lower state that it holds tightly.", "With r²SCAN+rVV10, VASP also relaxed the states that are stable or nearly so in a larger supercell, of 128 atoms whose images lie 16.6 Å apart, and corrected them likewise. That changed their energies by +0.02 eV at +2, +0.09 eV at +1 and +0.08 eV at 0. In that cell they and the perfect crystal were last relaxed with four k-points in place of one, which by itself changed their energies by up to 0.06 eV. HSE06 wasn't run in that cell, and its energies at those charges are given the same changes. Any other charge takes the change of the nearest one that was repeated.", "As the Fermi level rises through the gap, the defect's charge goes from +1 to 0. (+1/0) lies 1.05 eV above the valence-band top and 0.37 eV below the conduction-band bottom. No negative state was found to be stable in the gap.", "Counting from the valence-band top, the study from r²SCAN+rVV10's energies, in the same gap, has (+1/0) at 0.66 eV.", "At a charge of +1, with one unpaired electron and 81% of the atoms' spin on one Ni, it has 3 P at 2.33 to 2.39 Å and 3 In at 2.73 Å. At a charge of 0, it has 3 P at 2.32 Å and 3 In at 2.64 Å.", "In HSE06 some of the charge is in a band at a charge of +4 and +3, so those are left out.", "The defect's own relaxation in HSE06 gained 0.24 eV at +2, 0.05 eV at +1, 0.02 eV at 0, 0.03 eV at −1 and 0.02 eV at −2.", "At a charge of 0 the defect can capture a hole from the valence-band top, which frees 1.05 eV. The atoms then move, by 2.4 amu^½ Å in mass-weighted distance, and give 0.23 eV to phonons, so the emission peaks at 0.82 eV. Of that relaxation, 0.06 eV is the correction for the cell's size, mostly for the ions' polarisation beyond it. The motion and its forces are only those within the cell. By the forces that set off that motion, the phonons' mean energy is 22 meV, and so the Huang–Rhys factor is 10. That makes the band 0.17 eV wide at half its height in the cold, and 0.27 eV at 300 K. The two states' parabolas cross 0.72 eV up, which is the classical barrier to capture without light. Any error in HSE06's gap passes into these energies. Stiff modes rule the phonons' mean energy, so the Huang–Rhys factor is a lower bound. This isn't the light of a transition within Ni's own d or f shells, which wasn't calculated. This hybrid's light, as it's calculated here, wasn't checked against measurement.", "Where Ni has a partly filled d or f shell, its levels are less sure, since its starting structures and spins come from semilocal functionals, and a hybrid too can misplace such a shell."], "on DD-RSH-CAM": ["Our DFT code then relaxed the perfect cell and ten of the defect's structures in DD-RSH-CAM, on the same lattice but without dispersion forces. The perfect cell's atoms hardly moved. The valence-band top is the perfect cell's highest level, moved by DD-RSH-CAM's step from its k-point to the true top, and the gap of 1.5 eV is DD-RSH-CAM's by our DFT code. DD-RSH-CAM's share of exact exchange falls from 100% at short range to 10% at long range, which is the inverse of the crystal's electronic permittivity, and is half way between at 0.4 Å.", "At each structure's end our DFT code searched for a lower electronic state, with the net spin free. The atoms were held in that search, so it can miss a state that is lower only once they have moved. At a charge of 0 the state that counts is that search's, with opposed moments and no net spin, and lies 0.31 eV below the state with no net spin from which the search began, which is part of its gain on relaxing. At a charge of −1 the state that counts is that search's, with one unpaired electron, and lies 0.51 eV below the state with one unpaired electron from which the search began, which is part of its gain on relaxing. At a charge of −2 the state that counts is that search's, with opposed moments and no net spin, and lies 0.56 eV below the state with no net spin from which the search began, which is part of its gain on relaxing.", "At a charge of +1 the defect was also relaxed from the structure and spin that it has in HSE06, which gave no clearly lower state that it holds tightly. At a charge of 0 the defect was also relaxed from the structure and spin that it has in HSE06, which gave no clearly lower state that it holds tightly.", "With r²SCAN+rVV10, VASP also relaxed the states that are stable or nearly so in a larger supercell, of 128 atoms whose images lie 16.6 Å apart, and corrected them likewise. That changed their energies by +0.02 eV at +2, +0.09 eV at +1 and +0.08 eV at 0. In that cell they and the perfect crystal were last relaxed with four k-points in place of one, which by itself changed their energies by up to 0.06 eV. DD-RSH-CAM wasn't run in that cell, and its energies at those charges are given the same changes. Any other charge takes the change of the nearest one that was repeated.", "As the Fermi level rises through the gap, the defect's charge goes from +2 to +1, then 0. (+2/+1) lies 0.70 eV above the valence-band top and 0.75 eV below the conduction-band bottom. (+1/0) isn't settled: at a charge of 0, a further electron may well be held like the one before it, but this method can't show by how much. It isn't known whether the defect can turn negative.", "Counting from the valence-band top, the study from r²SCAN+rVV10's energies, in HSE06's gap of 1.4 eV, has (+1/0) at 0.66 eV. That puts (+1/0) 0.75 eV below HSE06's conduction-band bottom.", "At a charge of +2, with two unpaired electrons and 90% of the atoms' spin on one Ni, it has 4 P at 2.50 Å. At a charge of +1, with one unpaired electron and 96% of the atoms' spin on one Ni, it has 4 P at 2.50 to 2.54 Å and 6 In at 3.00 to 3.05 Å.", "In DD-RSH-CAM some of the charge is in a band at a charge of +4 and +3, so those are left out.", "The defect's own relaxation in DD-RSH-CAM gained 0.77 eV at +2, 0.31 eV at +1, 0.34 eV at 0, 0.54 eV at −1 and 0.58 eV at −2.", "At a charge of +2 the defect can capture an electron from the conduction-band bottom, which frees 0.75 eV. The atoms then move, by 2.0 amu^½ Å in mass-weighted distance, and give 0.19 eV to phonons, so the emission peaks at 0.57 eV. Of that relaxation, 0.03 eV is the correction for the cell's size, mostly for the ions' polarisation beyond it. The motion and its forces are only those within the cell. By the forces that set off that motion, the phonons' mean energy is 26 meV, and so the Huang–Rhys factor is 7.3. That makes the band 0.16 eV wide at half its height in the cold, and 0.24 eV at 300 K. The two states' parabolas cross 0.43 eV up, which is the classical barrier to capture without light. Any error in DD-RSH-CAM's gap passes into these energies. Stiff modes rule the phonons' mean energy, so the Huang–Rhys factor is a lower bound. This isn't the light of a transition within Ni's own d or f shells, which wasn't calculated. This hybrid's light, as it's calculated here, wasn't checked against measurement. This capture's relaxation rests on one k-point in the first supercell, and has no usable check on more. ", "Where Ni has a partly filled d or f shell, its levels are less sure, since its starting structures and spins come from semilocal functionals, and a hybrid too can misplace such a shell.", "These further numbers aren't settled. By DD-RSH-CAM's own states, at +4, +3, +2, +1, 0, −1 and −2, (+1/0) lies 0.92 eV inside the conduction band."]}, "run_times": ["HSE06 single point, with a search for lower states, in our DFT code (54 atoms): 11 s on one H100.", "HSE06 relaxation, with a search for lower states, in our DFT code, 10 runs (54 to 55 atoms): 13 to 60 s each on one H200.", "HSE06 band edges of the host in our DFT code (2 atoms): 5 s on 16 vCPUs (AMD EPYC).", "DD-RSH-CAM single point, with a search for lower states, in our DFT code, 2 runs (54 to 55 atoms): 20 to 66 s each on one H200.", "DD-RSH-CAM relaxation, with a search for lower states, in our DFT code, 11 runs (54 to 55 atoms): 10 to 266 s each on one H200.", "DD-RSH-CAM band edges of the host in our DFT code (2 atoms): 7 s on 16 vCPUs (AMD EPYC).", "HSE06 single point, with a search for lower states, in our DFT code (55 atoms): 23 s on one H200.", "HSE06 relaxation, with a search for lower states, in our DFT code (55 atoms): 1,188 s on 8 vCPUs (AMD EPYC).", "HSE06 single point of a reference in our DFT code (1 atoms): 94 s on 8 vCPUs (AMD EPYC).", "r²SCAN+rVV10 single point, with a search for lower states, in our DFT code, 3 runs (54 to 55 atoms): 33 to 77 s each on 8 vCPUs (AMD EPYC).", "r²SCAN+rVV10 single point of a reference in our DFT code (1 atoms): 5 s on 8 vCPUs (AMD EPYC).", "G₀W₀ of the host in our DFT code (2 atoms): 7 s on 16 vCPUs (AMD EPYC).", "G₀W₀ of a doped supercell in our DFT code (55 atoms): 61 s on 16 vCPUs (AMD EPYC)."]}